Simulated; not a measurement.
{"material": "Li in Ru", "family": "solutes and basal stacking faults in ruthenium and titanium", "design": {"metal": "Ru", "solute": "Li"}, "subject": "A solute's effect on the basal stacking fault I₂ of an hcp metal", "method": "The DFT code: r²SCAN with PAW at 420 eV and Gaussian smearing of 0.2 eV, extrapolated to none. Periodic stacks of six basal layers of four atoms, with and without the intrinsic fault I₂, have their atoms relaxed in a fixed cell, on a mesh of 17×17×6 k-points in Ru and 15×15×6 in Ti. A solute's volume comes from the stress in a crystal of 96 atoms, which the learned potential PET-OMat (for Ru) or PET-MAD (for Ti) relaxes first. V, Cr, Mn, Fe and Co are given a starting spin. If that potential finds that a rattle lowers any stack with the solute, all four start from its rattled minima, on a coarser mesh.", "check_against_measurements": {"summary": "No measured slope was found for any hcp metal, so the checks are on others. Five solutes' slopes in Cu and Ag were off by 60% of their size, and the ratio between two pure fcc metals' faults by about 30%. A sixth slope, of Mg in Al (Kritzinger 1967), whose measured change is within its own error, was missed by 36 mJ/m² for each at.%. The one hcp metal with a measured fault, Co, came out with the wrong sign (−75 mJ/m², against 27, Korner 1983), and so isn't offered.", "properties": {"slope of the stacking-fault energy": {"bar": "unchecked", "least_change_taken_as_resolved": "20 mJ/m² per at.%"}}}, "limits": "All is at 0 K. The solute takes the place of a metal atom and lies at random, so it doesn't gather at the fault, and whether it would dissolve or precipitate isn't tested. Each solute has six images of itself two bond lengths away in its layer, with their spins parallel, and the slope is that between 0 and 4.2 at.%. A solute with spin starts from one state in each cell, and no lower one is sought.", "values": [{"property": "volume that one dissolved atom adds", "value": -1.197, "unit": "Å³"}, {"property": "stacking-fault energy of the pure metal", "value": 702.062, "unit": "mJ/m²"}, {"property": "slope of the stacking-fault energy", "value": -38.375, "unit": "mJ/m² per at.%"}], "report": "Ru is hcp here, with a = 2.704 Å, c = 4.262 Å and a bulk modulus of 339 GPa.\nIn the grain, Li (in place of one Ru, 12 neighbours at 2.65–2.71 Å and the next at 3.77) changes the volume by -1.20 Å³, or -9% of one Ru atom's. The learned potential PET-OMat relaxed that cell, and r²SCAN relaxed it further.\nAt 0 K, the intrinsic stacking fault of pure Ru costs 702.1 mJ/m². With Li as a quarter of the first, second or third layer from the fault, it costs 499.5, 517.3 or 609.6. Their mean, 542.2, stands for a random solution of 4.2 at.%, at that solution's own volume, so each at.% changes the fault's energy by -38.38 mJ/m².", "cells": [{"cell": "clean grain", "k_mesh": [5, 5, 5], "energy_eV": -565507.420461315, "stress_GPa": [[-0.1759, 0.0, -0.0], [0.0, -0.1759, -0.0], [-0.0, -0.0, -0.1115]], "total_site_moment_bohr_magnetons": 0.0, "start_made_by": "the ideal lattice", "start_angstrom": {"symbols": ["Ru", "Ru", "Ru", "Ru", "Ru", "Ru", "Ru", "Ru", "Ru", "Ru", "Ru", "Ru", "Ru", "Ru", "Ru", "Ru", "Ru", "Ru", "Ru", "Ru", "Ru", "Ru", "Ru", "Ru", "Ru", "Ru", "Ru", "Ru", "Ru", "Ru", "Ru", "Ru", "Ru", "Ru", "Ru", "Ru", "Ru", "Ru", "Ru", "Ru", "Ru", "Ru", "Ru", "Ru", "Ru", "Ru", "Ru", "Ru", "Ru", "Ru", "Ru", "Ru", "Ru", "Ru", "Ru", "Ru", "Ru", "Ru", "Ru", "Ru", "Ru", "Ru", "Ru", "Ru", "Ru", "Ru", "Ru", "Ru", "Ru", "Ru", "Ru", "Ru", "Ru", "Ru", "Ru", "Ru", "Ru", "Ru", "Ru", "Ru", "Ru", "Ru", "Ru", "Ru", "Ru", "Ru", "Ru", "Ru", "Ru", "Ru", "Ru", "Ru", "Ru", "Ru", "Ru", "Ru"], "cell": [[10.8148, 0.0, 0.0], [-5.4074, 9.365892, 0.0], [0.0, 0.0, 12.7848]], "positions": [[0.0, 0.0, 0.0], [0.0, 1.560982, 2.1308], [0.0, 0.0, 4.2616], [0.0, 1.560982, 6.3924], [0.0, 0.0, 8.5232], [0.0, 1.560982, 10.654], [-1.35185, 2.341473, 0.0], [-1.35185, 3.902455, 2.1308], [-1.35185, 2.341473, 4.2616], [-1.35185, 3.902455, 6.3924], [-1.35185, 2.341473, 8.5232], [-1.35185, 3.902455, 10.654], [-2.7037, 4.682946, 0.0], [-2.7037, 6.243928, 2.1308], [-2.7037, 4.682946, 4.2616], [-2.7037, 6.243928, 6.3924], [-2.7037, 4.682946, 8.5232], [-2.7037, 6.243928, 10.654], [-4.05555, 7.024419, 0.0], [-4.05555, 8.585401, 2.1308], [-4.05555, 7.024419, 4.2616], [-4.05555, 8.585401, 6.3924], [-4.05555, 7.024419, 8.5232], [-4.05555, 8.585401, 10.654], [2.7037, 0.0, 0.0], [2.7037, 1.560982, 2.1308], [2.7037, 0.0, 4.2616], [2.7037, 1.560982, 6.3924], [2.7037, 0.0, 8.5232], [2.7037, 1.560982, 10.654], [1.35185, 2.341473, 0.0], [1.35185, 3.902455, 2.1308], [1.35185, 2.341473, 4.2616], [1.35185, 3.902455, 6.3924], [1.35185, 2.341473, 8.5232], [1.35185, 3.902455, 10.654], [0.0, 4.682946, 0.0], [0.0, 6.243928, 2.1308], [0.0, 4.682946, 4.2616], [0.0, 6.243928, 6.3924], [0.0, 4.682946, 8.5232], [0.0, 6.243928, 10.654], [-1.35185, 7.024419, 0.0], [-1.35185, 8.585401, 2.1308], [-1.35185, 7.024419, 4.2616], [-1.35185, 8.585401, 6.3924], [-1.35185, 7.024419, 8.5232], [-1.35185, 8.585401, 10.654], [5.4074, 0.0, 0.0], [5.4074, 1.560982, 2.1308], [5.4074, 0.0, 4.2616], [5.4074, 1.560982, 6.3924], [5.4074, 0.0, 8.5232], [5.4074, 1.560982, 10.654], [4.05555, 2.341473, 0.0], [4.05555, 3.902455, 2.1308], [4.05555, 2.341473, 4.2616], [4.05555, 3.902455, 6.3924], [4.05555, 2.341473, 8.5232], [4.05555, 3.902455, 10.654], [2.7037, 4.682946, 0.0], [2.7037, 6.243928, 2.1308], [2.7037, 4.682946, 4.2616], [2.7037, 6.243928, 6.3924], [2.7037, 4.682946, 8.5232], [2.7037, 6.243928, 10.654], [1.35185, 7.024419, 0.0], [1.35185, 8.585401, 2.1308], [1.35185, 7.024419, 4.2616], [1.35185, 8.585401, 6.3924], [1.35185, 7.024419, 8.5232], [1.35185, 8.585401, 10.654], [8.1111, 0.0, 0.0], [8.1111, 1.560982, 2.1308], [8.1111, 0.0, 4.2616], [8.1111, 1.560982, 6.3924], [8.1111, 0.0, 8.5232], [8.1111, 1.560982, 10.654], [6.75925, 2.341473, 0.0], [6.75925, 3.902455, 2.1308], [6.75925, 2.341473, 4.2616], [6.75925, 3.902455, 6.3924], [6.75925, 2.341473, 8.5232], [6.75925, 3.902455, 10.654], [5.4074, 4.682946, 0.0], [5.4074, 6.243928, 2.1308], [5.4074, 4.682946, 4.2616], [5.4074, 6.243928, 6.3924], [5.4074, 4.682946, 8.5232], [5.4074, 6.243928, 10.654], [4.05555, 7.024419, 0.0], [4.05555, 8.585401, 2.1308], [4.05555, 7.024419, 4.2616], [4.05555, 8.585401, 6.3924], [4.05555, 7.024419, 8.5232], [4.05555, 8.585401, 10.654]]}, "relaxed_by_dft_angstrom": {"symbols": ["Ru", "Ru", "Ru", "Ru", "Ru", "Ru", "Ru", "Ru", "Ru", "Ru", "Ru", "Ru", "Ru", "Ru", "Ru", "Ru", "Ru", "Ru", "Ru", "Ru", "Ru", "Ru", "Ru", "Ru", "Ru", "Ru", "Ru", "Ru", "Ru", "Ru", "Ru", "Ru", "Ru", "Ru", "Ru", "Ru", "Ru", "Ru", "Ru", "Ru", "Ru", "Ru", "Ru", "Ru", "Ru", "Ru", "Ru", "Ru", "Ru", "Ru", "Ru", "Ru", "Ru", "Ru", "Ru", "Ru", "Ru", "Ru", "Ru", "Ru", "Ru", "Ru", "Ru", "Ru", "Ru", "Ru", "Ru", "Ru", "Ru", "Ru", "Ru", "Ru", "Ru", "Ru", "Ru", "Ru", "Ru", "Ru", "Ru", "Ru", "Ru", "Ru", "Ru", "Ru", "Ru", "Ru", "Ru", "Ru", "Ru", "Ru", "Ru", "Ru", "Ru", "Ru", "Ru", "Ru"], "cell": [[10.8148, 0.0, 0.0], [-5.4074, 9.365892, 0.0], [0.0, 0.0, 12.7848]], "positions": [[-0.0, -0.0, -0.0], [0.0, 1.560982, 2.1308], [-0.0, -0.0, 4.2616], [0.0, 1.560982, 6.3924], [-0.0, -0.0, 8.5232], [0.0, 1.560982, 10.654], [-1.35185, 2.341473, -0.0], [-1.35185, 3.902455, 2.1308], [-1.35185, 2.341473, 4.2616], [-1.35185, 3.902455, 6.3924], [-1.35185, 2.341473, 8.5232], [-1.35185, 3.902455, 10.654], [-2.7037, 4.682946, -0.0], [-2.7037, 6.243928, 2.1308], [-2.7037, 4.682946, 4.2616], [-2.7037, 6.243928, 6.3924], [-2.7037, 4.682946, 8.5232], [-2.7037, 6.243928, 10.654], [-4.05555, 7.024419, -0.0], [-4.05555, 8.585401, 2.1308], [-4.05555, 7.024419, 4.2616], [-4.05555, 8.585401, 6.3924], [-4.05555, 7.024419, 8.5232], [-4.05555, 8.585401, 10.654], [2.7037, -0.0, -0.0], [2.7037, 1.560982, 2.1308], [2.7037, -0.0, 4.2616], [2.7037, 1.560982, 6.3924], [2.7037, -0.0, 8.5232], [2.7037, 1.560982, 10.654], [1.35185, 2.341473, -0.0], [1.35185, 3.902455, 2.1308], [1.35185, 2.341473, 4.2616], [1.35185, 3.902455, 6.3924], [1.35185, 2.341473, 8.5232], [1.35185, 3.902455, 10.654], [-0.0, 4.682946, -0.0], [0.0, 6.243928, 2.1308], [-0.0, 4.682946, 4.2616], [0.0, 6.243928, 6.3924], [-0.0, 4.682946, 8.5232], [0.0, 6.243928, 10.654], [-1.35185, 7.024419, -0.0], [-1.35185, 8.585401, 2.1308], [-1.35185, 7.024419, 4.2616], [-1.35185, 8.585401, 6.3924], [-1.35185, 7.024419, 8.5232], [-1.35185, 8.585401, 10.654], [5.4074, -0.0, -0.0], [5.4074, 1.560982, 2.1308], [5.4074, -0.0, 4.2616], [5.4074, 1.560982, 6.3924], [5.4074, -0.0, 8.5232], [5.4074, 1.560982, 10.654], [4.05555, 2.341473, -0.0], [4.05555, 3.902455, 2.1308], [4.05555, 2.341473, 4.2616], [4.05555, 3.902455, 6.3924], [4.05555, 2.341473, 8.5232], [4.05555, 3.902455, 10.654], [2.7037, 4.682946, -0.0], [2.7037, 6.243928, 2.1308], [2.7037, 4.682946, 4.2616], [2.7037, 6.243928, 6.3924], [2.7037, 4.682946, 8.5232], [2.7037, 6.243928, 10.654], [1.35185, 7.024419, -0.0], [1.35185, 8.585401, 2.1308], [1.35185, 7.024419, 4.2616], [1.35185, 8.585401, 6.3924], [1.35185, 7.024419, 8.5232], [1.35185, 8.585401, 10.654], [8.1111, -0.0, -0.0], [8.1111, 1.560982, 2.1308], [8.1111, -0.0, 4.2616], [8.1111, 1.560982, 6.3924], [8.1111, -0.0, 8.5232], [8.1111, 1.560982, 10.654], [6.75925, 2.341473, -0.0], [6.75925, 3.902455, 2.1308], [6.75925, 2.341473, 4.2616], [6.75925, 3.902455, 6.3924], [6.75925, 2.341473, 8.5232], [6.75925, 3.902455, 10.654], [5.4074, 4.682946, -0.0], [5.4074, 6.243928, 2.1308], [5.4074, 4.682946, 4.2616], [5.4074, 6.243928, 6.3924], [5.4074, 4.682946, 8.5232], [5.4074, 6.243928, 10.654], [4.05555, 7.024419, -0.0], [4.05555, 8.585401, 2.1308], [4.05555, 7.024419, 4.2616], [4.05555, 8.585401, 6.3924], [4.05555, 7.024419, 8.5232], [4.05555, 8.585401, 10.654]]}}, {"cell": "grain with one Li", "site": "in place of one Ru, 12 neighbours at 2.65–2.71 Å and the next at 3.77", "energy_from_the_grain_eV": 0.0, "k_mesh": [5, 5, 5], "energy_eV": -559820.7854790189, "stress_GPa": [[0.2061, -0.0, -0.0], [-0.0, 0.2061, -0.0], [-0.0, -0.0, 0.0645]], "total_site_moment_bohr_magnetons": 0.0, "start_made_by": "relaxation in the learned potential PET-OMat", "start_angstrom": {"symbols": ["Li", "Ru", "Ru", "Ru", "Ru", "Ru", "Ru", "Ru", "Ru", "Ru", "Ru", "Ru", "Ru", "Ru", "Ru", "Ru", "Ru", "Ru", "Ru", "Ru", "Ru", "Ru", "Ru", "Ru", "Ru", "Ru", "Ru", "Ru", "Ru", "Ru", "Ru", "Ru", "Ru", "Ru", "Ru", "Ru", "Ru", "Ru", "Ru", "Ru", "Ru", "Ru", "Ru", "Ru", "Ru", "Ru", "Ru", "Ru", "Ru", "Ru", "Ru", "Ru", "Ru", "Ru", "Ru", "Ru", "Ru", "Ru", "Ru", "Ru", "Ru", "Ru", "Ru", "Ru", "Ru", "Ru", "Ru", "Ru", "Ru", "Ru", "Ru", "Ru", "Ru", "Ru", "Ru", "Ru", "Ru", "Ru", "Ru", "Ru", "Ru", "Ru", "Ru", "Ru", "Ru", "Ru", "Ru", "Ru", "Ru", "Ru", "Ru", "Ru", "Ru", "Ru", "Ru", "Ru"], "cell": [[10.8148, 0.0, 0.0], [-5.4074, 9.365892, 0.0], [0.0, 0.0, 12.7848]], "positions": [[0.000944, 0.003897, 0.004883], [0.000944, 1.556555, 2.150779], [0.000944, 0.003897, 4.258795], [0.000944, 1.56304, 6.397283], [0.000944, 0.003897, 8.535771], [0.000944, 1.556555, 10.643787], [-1.358309, 2.354598, 0.004883], [-1.350847, 3.909483, 2.138653], [-1.351294, 2.345053, 4.267586], [-1.351019, 3.906759, 6.397283], [-1.351294, 2.345053, 8.526981], [-1.350847, 3.909483, 10.655913], [-2.69983, 4.688531, 0.004883], [-2.700014, 6.24631, 2.138653], [-2.703538, 4.686391, 4.267117], [-2.702459, 6.247523, 6.397283], [-2.703538, 4.686391, 8.52745], [-2.700014, 6.24631, 10.655913], [-4.050315, 7.017289, 0.004883], [-4.061814, 8.593459, 2.150779], [-4.055074, 7.028138, 4.267586], [-4.056198, 8.590217, 6.397283], [-4.055074, 7.028138, 8.526981], [-4.061814, 8.593459, 10.643787], [2.716338, 0.005694, 0.004883], [2.697609, 1.560817, 2.127684], [2.704564, 0.004391, 4.267586], [2.70276, 1.563791, 6.397283], [2.704564, 0.004391, 8.526981], [2.697609, 1.560817, 10.666882], [1.360198, 2.354598, 0.004883], [1.352735, 3.909483, 2.138653], [1.353182, 2.345053, 4.267586], [1.352907, 3.906759, 6.397283], [1.353182, 2.345053, 8.526981], [1.352735, 3.909483, 10.655913], [0.000944, 4.688862, 0.004883], [0.000944, 6.247825, 2.136327], [0.000944, 4.687318, 4.265757], [0.000944, 6.247825, 6.397283], [0.000944, 4.687318, 8.528809], [0.000944, 6.247825, 10.658239], [-1.349157, 7.027306, 0.004883], [-1.348223, 8.587681, 2.138653], [-1.350494, 7.028078, 4.265757], [-1.350496, 8.589192, 6.397283], [-1.350494, 7.028078, 8.528809], [-1.348223, 8.587681, 10.655913], [5.408344, 0.000519, 0.004883], [5.408344, 1.564343, 2.136513], [5.408344, 0.0048, 4.267117], [5.408344, 1.565418, 6.397283], [5.408344, 0.0048, 8.52745], [5.408344, 1.564343, 10.658054], [4.057737, 2.346087, 0.004883], [4.05603, 3.906619, 2.136513], [4.054546, 2.344245, 4.264347], [4.056961, 3.906082, 6.397283], [4.054546, 2.344245, 8.530219], [4.05603, 3.906619, 10.658054], [2.701719, 4.688531, 0.004883], [2.701903, 6.24631, 2.138653], [2.705427, 4.686391, 4.267117], [2.704348, 6.247523, 6.397283], [2.705427, 4.686391, 8.52745], [2.701903, 6.24631, 10.655913], [1.351045, 7.027306, 0.004883], [1.350111, 8.587681, 2.138653], [1.352382, 7.028078, 4.265757], [1.352385, 8.589192, 6.397283], [1.352382, 7.028078, 8.528809], [1.350111, 8.587681, 10.655913], [8.10035, 0.005694, 0.004883], [8.119079, 1.560817, 2.127684], [8.112124, 0.004391, 4.267586], [8.113928, 1.563791, 6.397283], [8.112124, 0.004391, 8.526981], [8.119079, 1.560817, 10.666882], [6.758951, 2.346087, 0.004883], [6.760658, 3.906619, 2.136513], [6.762142, 2.344245, 4.264347], [6.759727, 3.906082, 6.397283], [6.762142, 2.344245, 8.530219], [6.760658, 3.906619, 10.658054], [5.408344, 4.685407, 0.004883], [5.408344, 6.255948, 2.127684], [5.408344, 4.689092, 4.264347], [5.408344, 6.25, 6.397283], [5.408344, 4.689092, 8.530219], [5.408344, 6.255948, 10.666882], [4.052204, 7.017289, 0.004883], [4.063703, 8.593459, 2.150779], [4.056962, 7.028138, 4.267586], [4.058086, 8.590217, 6.397283], [4.056962, 7.028138, 8.526981], [4.063703, 8.593459, 10.643787]]}, "relaxed_by_dft_angstrom": {"symbols": ["Li", "Ru", "Ru", "Ru", "Ru", "Ru", "Ru", "Ru", "Ru", "Ru", "Ru", "Ru", "Ru", "Ru", "Ru", "Ru", "Ru", "Ru", "Ru", "Ru", "Ru", "Ru", "Ru", "Ru", "Ru", "Ru", "Ru", "Ru", "Ru", "Ru", "Ru", "Ru", "Ru", "Ru", "Ru", "Ru", "Ru", "Ru", "Ru", "Ru", "Ru", "Ru", "Ru", "Ru", "Ru", "Ru", "Ru", "Ru", "Ru", "Ru", "Ru", "Ru", "Ru", "Ru", "Ru", "Ru", "Ru", "Ru", "Ru", "Ru", "Ru", "Ru", "Ru", "Ru", "Ru", "Ru", "Ru", "Ru", "Ru", "Ru", "Ru", "Ru", "Ru", "Ru", "Ru", "Ru", "Ru", "Ru", "Ru", "Ru", "Ru", "Ru", "Ru", "Ru", "Ru", "Ru", "Ru", "Ru", "Ru", "Ru", "Ru", "Ru", "Ru", "Ru", "Ru", "Ru"], "cell": [[10.8148, 0.0, 0.0], [-5.4074, 9.365892, 0.0], [0.0, 0.0, 12.7848]], "positions": [[0.000944, 0.003897, 0.004883], [0.000944, 1.556013, 2.155646], [0.000944, 0.003897, 4.25939], [0.000944, 1.562864, 6.397283], [0.000944, 0.003897, 8.535176], [0.000944, 1.556013, 10.63892], [-1.356781, 2.353179, 0.004883], [-1.352051, 3.90819, 2.136725], [-1.350762, 2.346083, 4.265076], [-1.351746, 3.90624, 6.397283], [-1.350762, 2.346083, 8.52949], [-1.352051, 3.90819, 10.657842], [-2.701524, 4.687554, 0.004883], [-2.701736, 6.245914, 2.136725], [-2.704169, 4.686027, 4.267949], [-2.703273, 6.247153, 6.397283], [-2.704169, 4.686027, 8.526617], [-2.701736, 6.245914, 10.657842], [-4.05078, 7.019323, 0.004883], [-4.062284, 8.593731, 2.155646], [-4.053916, 7.028083, 4.265076], [-4.056351, 8.590305, 6.397283], [-4.053916, 7.028083, 8.52949], [-4.062284, 8.593731, 10.63892], [2.714344, 0.00508, 0.004883], [2.697677, 1.560856, 2.124472], [2.70519, 0.003415, 4.265076], [2.702502, 1.563642, 6.397283], [2.70519, 0.003415, 8.52949], [2.697677, 1.560856, 10.670094], [1.358669, 2.353179, 0.004883], [1.353939, 3.90819, 2.136725], [1.35265, 2.346083, 4.265076], [1.353635, 3.90624, 6.397283], [1.35265, 2.346083, 8.52949], [1.353939, 3.90819, 10.657842], [0.000944, 4.685283, 0.004883], [0.000944, 6.247825, 2.138001], [0.000944, 4.686026, 4.264943], [0.000944, 6.247825, 6.397283], [0.000944, 4.686026, 8.529623], [0.000944, 6.247825, 10.656566], [-1.352257, 7.029096, 0.004883], [-1.348741, 8.58937, 2.136725], [-1.351613, 7.028724, 4.264943], [-1.350582, 8.590081, 6.397283], [-1.351613, 7.028724, 8.529623], [-1.348741, 8.58937, 10.657842], [5.408344, 0.002474, 0.004883], [5.408344, 1.564835, 2.138309], [5.408344, 0.005528, 4.267949], [5.408344, 1.565023, 6.397283], [5.408344, 0.005528, 8.526617], [5.408344, 1.564835, 10.656258], [4.054264, 2.344082, 0.004883], [4.056456, 3.906373, 2.138309], [4.053128, 2.343426, 4.264086], [4.056619, 3.90628, 6.397283], [4.053128, 2.343426, 8.53048], [4.056456, 3.906373, 10.656258], [2.703412, 4.687554, 0.004883], [2.703624, 6.245914, 2.136725], [2.706057, 4.686027, 4.267949], [2.705161, 6.247153, 6.397283], [2.706057, 4.686027, 8.526617], [2.703624, 6.245914, 10.657842], [1.354145, 7.029096, 0.004883], [1.350629, 8.58937, 2.136725], [1.353501, 7.028724, 4.264943], [1.352471, 8.590081, 6.397283], [1.353501, 7.028724, 8.529623], [1.350629, 8.58937, 10.657842], [8.102344, 0.00508, 0.004883], [8.119011, 1.560856, 2.124472], [8.111498, 0.003415, 4.265076], [8.114187, 1.563642, 6.397283], [8.111498, 0.003415, 8.52949], [8.119011, 1.560856, 10.670094], [6.762424, 2.344082, 0.004883], [6.760232, 3.906373, 2.138309], [6.76356, 2.343426, 4.264086], [6.760069, 3.90628, 6.397283], [6.76356, 2.343426, 8.53048], [6.760232, 3.906373, 10.656258], [5.408344, 4.689418, 0.004883], [5.408344, 6.255869, 2.124472], [5.408344, 4.69073, 4.264086], [5.408344, 6.250298, 6.397283], [5.408344, 4.69073, 8.53048], [5.408344, 6.255869, 10.670094], [4.052669, 7.019323, 0.004883], [4.064172, 8.593731, 2.155646], [4.055804, 7.028083, 4.265076], [4.058239, 8.590305, 6.397283], [4.055804, 7.028083, 8.52949], [4.064172, 8.593731, 10.63892]]}}, {"cell": "close-packed stack, pure, with no fault", "k_mesh": [17, 17, 6], "energy_eV": -141376.86864928063, "stress_GPa": [[-0.0061, -0.0, -0.0], [-0.0, -0.0061, 0.0], [-0.0, 0.0, -0.0593]], "total_site_moment_bohr_magnetons": 0.0, "start_made_by": "the ideal lattice", "start_angstrom": {"symbols": ["Ru", "Ru", "Ru", "Ru", "Ru", "Ru", "Ru", "Ru", "Ru", "Ru", "Ru", "Ru", "Ru", "Ru", "Ru", "Ru", "Ru", "Ru", "Ru", "Ru", "Ru", "Ru", "Ru", "Ru"], "cell": [[5.408, 0.0, 0.0], [2.704, 4.683465, 0.0], [0.0, 0.0, 12.786]], "positions": [[0.0, 0.0, 0.0], [6.76, 3.902888, 2.131], [1.352, 2.341733, 0.0], [5.408, 1.561155, 2.131], [2.704, 0.0, 0.0], [4.056, 3.902888, 2.131], [4.056, 2.341733, 0.0], [2.704, 1.561155, 2.131], [0.0, 0.0, 4.262], [6.76, 3.902888, 6.393], [1.352, 2.341733, 4.262], [5.408, 1.561155, 6.393], [2.704, 0.0, 4.262], [4.056, 3.902888, 6.393], [4.056, 2.341733, 4.262], [2.704, 1.561155, 6.393], [0.0, 0.0, 8.524], [6.76, 3.902888, 10.655], [1.352, 2.341733, 8.524], [5.408, 1.561155, 10.655], [2.704, 0.0, 8.524], [4.056, 3.902888, 10.655], [4.056, 2.341733, 8.524], [2.704, 1.561155, 10.655]]}, "relaxed_by_dft_angstrom": {"symbols": ["Ru", "Ru", "Ru", "Ru", "Ru", "Ru", "Ru", "Ru", "Ru", "Ru", "Ru", "Ru", "Ru", "Ru", "Ru", "Ru", "Ru", "Ru", "Ru", "Ru", "Ru", "Ru", "Ru", "Ru"], "cell": [[5.408, 0.0, 0.0], [2.704, 4.683465, 0.0], [0.0, 0.0, 12.786]], "positions": [[-0.0, 0.0, -0.0], [6.76, 3.902888, 2.131], [1.352, 2.341733, -0.0], [5.408, 1.561155, 2.131], [2.704, 0.0, -0.0], [4.056, 3.902888, 2.131], [4.056, 2.341733, -0.0], [2.704, 1.561155, 2.131], [-0.0, 0.0, 4.262], [6.76, 3.902888, 6.393], [1.352, 2.341733, 4.262], [5.408, 1.561155, 6.393], [2.704, 0.0, 4.262], [4.056, 3.902888, 6.393], [4.056, 2.341733, 4.262], [2.704, 1.561155, 6.393], [-0.0, 0.0, 8.524], [6.76, 3.902888, 10.655], [1.352, 2.341733, 8.524], [5.408, 1.561155, 10.655], [2.704, 0.0, 8.524], [4.056, 3.902888, 10.655], [4.056, 2.341733, 8.524], [2.704, 1.561155, 10.655]]}}, {"cell": "close-packed stack, pure, with a fault", "k_mesh": [17, 17, 6], "energy_eV": -141375.7587891387, "stress_GPa": [[0.8181, -0.0008, 0.0001], [-0.0008, 0.8171, -0.0001], [0.0001, -0.0001, -4.6224]], "total_site_moment_bohr_magnetons": 0.0, "start_made_by": "the ideal lattice", "start_angstrom": {"symbols": ["Ru", "Ru", "Ru", "Ru", "Ru", "Ru", "Ru", "Ru", "Ru", "Ru", "Ru", "Ru", "Ru", "Ru", "Ru", "Ru", "Ru", "Ru", "Ru", "Ru", "Ru", "Ru", "Ru", "Ru"], "cell": [[5.408, 0.0, 0.0], [2.704, 4.683465, 0.0], [-1.352, 0.780578, 12.786]], "positions": [[0.0, 0.0, 0.0], [6.76, 3.902888, 2.131], [1.352, 2.341733, 0.0], [5.408, 1.561155, 2.131], [2.704, 0.0, 0.0], [4.056, 3.902888, 2.131], [4.056, 2.341733, 0.0], [2.704, 1.561155, 2.131], [2.704, 4.683465, 4.262], [1.352, 3.902888, 6.393], [1.352, 2.341733, 4.262], [0.0, 1.561155, 6.393], [5.408, 4.683465, 4.262], [4.056, 3.902888, 6.393], [4.056, 2.341733, 4.262], [2.704, 1.561155, 6.393], [2.704, 4.683465, 8.524], [1.352, 3.902888, 10.655], [1.352, 2.341733, 8.524], [0.0, 1.561155, 10.655], [5.408, 4.683465, 8.524], [4.056, 3.902888, 10.655], [4.056, 2.341733, 8.524], [2.704, 1.561155, 10.655]]}, "relaxed_by_dft_angstrom": {"symbols": ["Ru", "Ru", "Ru", "Ru", "Ru", "Ru", "Ru", "Ru", "Ru", "Ru", "Ru", "Ru", "Ru", "Ru", "Ru", "Ru", "Ru", "Ru", "Ru", "Ru", "Ru", "Ru", "Ru", "Ru"], "cell": [[5.408, 0.0, 0.0], [2.704, 4.683465, 0.0], [-1.352, 0.780578, 12.786]], "positions": [[3.4e-05, -2e-05, 0.042559], [6.760016, 3.902878, 2.158645], [1.352034, 2.341713, 0.042559], [5.408016, 1.561146, 2.158645], [2.704034, -2e-05, 0.042559], [4.056016, 3.902878, 2.158645], [4.056034, 2.341713, 0.042559], [2.704016, 1.561146, 2.158645], [2.704011, 4.683459, 4.260442], [1.351989, 3.902894, 6.394558], [1.352011, 2.341726, 4.260442], [-1.1e-05, 1.561162, 6.394558], [5.408011, 4.683459, 4.260442], [4.055989, 3.902894, 6.394558], [4.056011, 2.341726, 4.260442], [2.703989, 1.561162, 6.394558], [2.703984, 4.683475, 8.496355], [1.351966, 3.902908, 10.612441], [1.351984, 2.341742, 8.496355], [-3.4e-05, 1.561175, 10.612441], [5.407984, 4.683475, 8.496355], [4.055966, 3.902908, 10.612441], [4.055984, 2.341742, 8.496355], [2.703966, 1.561175, 10.612441]]}}, {"cell": "close-packed stack, one Li, with no fault", "k_mesh": [17, 17, 6], "energy_eV": -135690.01865182573, "stress_GPa": [[-0.1383, 0.0, -0.0], [0.0, -0.1383, -0.0], [-0.0, -0.0, -0.1704]], "total_site_moment_bohr_magnetons": 0.0, "start_made_by": "the ideal lattice", "start_angstrom": {"symbols": ["Li", "Ru", "Ru", "Ru", "Ru", "Ru", "Ru", "Ru", "Ru", "Ru", "Ru", "Ru", "Ru", "Ru", "Ru", "Ru", "Ru", "Ru", "Ru", "Ru", "Ru", "Ru", "Ru", "Ru"], "cell": [[5.4, 0.0, 0.0], [2.7, 4.676537, 0.0], [0.0, 0.0, 12.768]], "positions": [[0.0, 0.0, 0.0], [6.75, 3.897114, 2.128], [1.35, 2.338269, 0.0], [5.4, 1.558846, 2.128], [2.7, 0.0, 0.0], [4.05, 3.897114, 2.128], [4.05, 2.338269, 0.0], [2.7, 1.558846, 2.128], [0.0, 0.0, 4.256], [6.75, 3.897114, 6.384], [1.35, 2.338269, 4.256], [5.4, 1.558846, 6.384], [2.7, 0.0, 4.256], [4.05, 3.897114, 6.384], [4.05, 2.338269, 4.256], [2.7, 1.558846, 6.384], [0.0, 0.0, 8.512], [6.75, 3.897114, 10.64], [1.35, 2.338269, 8.512], [5.4, 1.558846, 10.64], [2.7, 0.0, 8.512], [4.05, 3.897114, 10.64], [4.05, 2.338269, 8.512], [2.7, 1.558846, 10.64]]}, "relaxed_by_dft_angstrom": {"symbols": ["Li", "Ru", "Ru", "Ru", "Ru", "Ru", "Ru", "Ru", "Ru", "Ru", "Ru", "Ru", "Ru", "Ru", "Ru", "Ru", "Ru", "Ru", "Ru", "Ru", "Ru", "Ru", "Ru", "Ru"], "cell": [[5.4, 0.0, 0.0], [2.7, 4.676537, 0.0], [0.0, 0.0, 12.768]], "positions": [[-0.0, 0.0, -0.0], [6.763385, 3.904842, 2.139436], [1.348536, 2.339114, 0.0], [5.4, 1.54339, 2.139436], [2.7, -0.00169, -0.0], [4.036615, 3.904842, 2.139436], [4.051464, 2.339114, -0.0], [2.7, 1.558846, 2.094922], [-0.0, 0.0, 4.254993], [6.754887, 3.899936, 6.384], [1.351293, 2.337522, 4.248214], [5.4, 1.553203, 6.384], [2.7, 0.001493, 4.248214], [4.045113, 3.899936, 6.384], [4.048707, 2.337522, 4.248214], [2.7, 1.558846, 6.384], [-0.0, 0.0, 8.513007], [6.763385, 3.904842, 10.628564], [1.351293, 2.337522, 8.519786], [5.4, 1.54339, 10.628564], [2.7, 0.001493, 8.519786], [4.036615, 3.904842, 10.628564], [4.048707, 2.337522, 8.519786], [2.7, 1.558846, 10.673078]]}}, {"cell": "close-packed stack, one Li in layer 1 from a fault", "k_mesh": [17, 17, 6], "energy_eV": -135689.23131243198, "stress_GPa": [[-0.3009, -0.0846, 0.1387], [-0.0846, -0.3985, -0.0801], [0.1387, -0.0801, -4.7199]], "total_site_moment_bohr_magnetons": 0.0, "start_made_by": "the ideal lattice", "start_angstrom": {"symbols": ["Li", "Ru", "Ru", "Ru", "Ru", "Ru", "Ru", "Ru", "Ru", "Ru", "Ru", "Ru", "Ru", "Ru", "Ru", "Ru", "Ru", "Ru", "Ru", "Ru", "Ru", "Ru", "Ru", "Ru"], "cell": [[5.4, 0.0, 0.0], [2.7, 4.676537, 0.0], [-1.35, 0.779423, 12.768]], "positions": [[0.0, 0.0, 0.0], [6.75, 3.897114, 2.128], [1.35, 2.338269, 0.0], [5.4, 1.558846, 2.128], [2.7, 0.0, 0.0], [4.05, 3.897114, 2.128], [4.05, 2.338269, 0.0], [2.7, 1.558846, 2.128], [2.7, 4.676537, 4.256], [1.35, 3.897114, 6.384], [1.35, 2.338269, 4.256], [0.0, 1.558846, 6.384], [5.4, 4.676537, 4.256], [4.05, 3.897114, 6.384], [4.05, 2.338269, 4.256], [2.7, 1.558846, 6.384], [2.7, 4.676537, 8.512], [1.35, 3.897114, 10.64], [1.35, 2.338269, 8.512], [-0.0, 1.558846, 10.64], [5.4, 4.676537, 8.512], [4.05, 3.897114, 10.64], [4.05, 2.338269, 8.512], [2.7, 1.558846, 10.64]]}, "relaxed_by_dft_angstrom": {"symbols": ["Li", "Ru", "Ru", "Ru", "Ru", "Ru", "Ru", "Ru", "Ru", "Ru", "Ru", "Ru", "Ru", "Ru", "Ru", "Ru", "Ru", "Ru", "Ru", "Ru", "Ru", "Ru", "Ru", "Ru"], "cell": [[5.4, 0.0, 0.0], [2.7, 4.676537, 0.0], [-1.35, 0.779423, 12.768]], "positions": [[-0.089631, 0.051749, -0.02758], [6.765138, 3.898879, 2.158121], [1.417148, 2.2995, 0.025998], [5.40604, 1.544854, 2.158121], [2.590257, -0.051115, 0.056553], [4.025695, 3.911147, 2.185107], [4.039396, 2.458867, 0.056553], [2.72213, 1.546069, 2.13149], [2.700004, 4.676535, 4.252699], [1.357026, 3.89356, 6.394064], [1.355165, 2.335287, 4.246467], [0.006591, 1.554538, 6.394064], [5.406082, 4.667558, 4.256206], [4.054905, 3.894282, 6.397868], [4.060817, 2.337491, 4.256206], [2.707891, 1.55429, 6.355657], [2.710564, 4.670438, 8.478783], [1.349404, 3.849383, 10.591199], [1.35709, 2.334175, 8.512896], [0.041039, 1.583228, 10.591199], [5.407028, 4.678518, 8.491855], [4.091755, 3.873007, 10.645709], [4.051798, 2.331192, 8.491855], [2.666666, 1.578091, 10.57891]]}}, {"cell": "close-packed stack, one Li in layer 2 from a fault", "k_mesh": [17, 17, 6], "energy_eV": -135689.20322175528, "stress_GPa": [[0.8356, -0.0201, -0.0341], [-0.0201, 0.8124, 0.0197], [-0.0341, 0.0197, -4.7531]], "total_site_moment_bohr_magnetons": 0.0, "start_made_by": "the ideal lattice", "start_angstrom": {"symbols": ["Ru", "Li", "Ru", "Ru", "Ru", "Ru", "Ru", "Ru", "Ru", "Ru", "Ru", "Ru", "Ru", "Ru", "Ru", "Ru", "Ru", "Ru", "Ru", "Ru", "Ru", "Ru", "Ru", "Ru"], "cell": [[5.4, 0.0, 0.0], [2.7, 4.676537, 0.0], [-1.35, 0.779423, 12.768]], "positions": [[0.0, 0.0, 0.0], [6.75, 3.897114, 2.128], [1.35, 2.338269, 0.0], [5.4, 1.558846, 2.128], [2.7, 0.0, 0.0], [4.05, 3.897114, 2.128], [4.05, 2.338269, 0.0], [2.7, 1.558846, 2.128], [2.7, 4.676537, 4.256], [1.35, 3.897114, 6.384], [1.35, 2.338269, 4.256], [0.0, 1.558846, 6.384], [5.4, 4.676537, 4.256], [4.05, 3.897114, 6.384], [4.05, 2.338269, 4.256], [2.7, 1.558846, 6.384], [2.7, 4.676537, 8.512], [1.35, 3.897114, 10.64], [1.35, 2.338269, 8.512], [-0.0, 1.558846, 10.64], [5.4, 4.676537, 8.512], [4.05, 3.897114, 10.64], [4.05, 2.338269, 8.512], [2.7, 1.558846, 10.64]]}, "relaxed_by_dft_angstrom": {"symbols": ["Ru", "Li", "Ru", "Ru", "Ru", "Ru", "Ru", "Ru", "Ru", "Ru", "Ru", "Ru", "Ru", "Ru", "Ru", "Ru", "Ru", "Ru", "Ru", "Ru", "Ru", "Ru", "Ru", "Ru"], "cell": [[5.4, 0.0, 0.0], [2.7, 4.676537, 0.0], [-1.35, 0.779423, 12.768]], "positions": [[0.023216, 0.017022, 0.012931], [6.750363, 3.896905, 2.124902], [1.346867, 2.309652, 0.012931], [5.400631, 1.558482, 2.165669], [2.67221, 0.016045, 0.010756], [4.051332, 3.897455, 2.162794], [4.054558, 2.335637, 0.093435], [2.700371, 1.557521, 2.162794], [2.687414, 4.666919, 4.264427], [1.350232, 3.89698, 6.36232], [1.352036, 2.353978, 4.264427], [-0.001734, 1.559847, 6.3862], [5.414529, 4.668149, 4.275651], [4.050555, 3.896461, 6.379049], [4.050463, 2.338002, 4.232458], [2.700843, 1.558692, 6.379049], [2.697444, 4.674116, 8.481764], [1.335321, 3.905589, 10.586438], [1.350819, 2.341693, 8.481764], [0.004353, 1.556333, 10.682747], [5.402262, 4.675231, 8.49555], [4.064121, 3.912127, 10.601117], [4.047736, 2.339576, 8.459713], [2.694059, 1.53911, 10.601117]]}}, {"cell": "close-packed stack, one Li in layer 3 from a fault", "k_mesh": [17, 17, 6], "energy_eV": -135689.05776644024, "stress_GPa": [[0.7159, 0.0037, 0.0426], [0.0037, 0.7201, -0.0246], [0.0426, -0.0246, -4.0653]], "total_site_moment_bohr_magnetons": 0.0, "start_made_by": "the ideal lattice", "start_angstrom": {"symbols": ["Ru", "Ru", "Ru", "Ru", "Ru", "Ru", "Ru", "Ru", "Li", "Ru", "Ru", "Ru", "Ru", "Ru", "Ru", "Ru", "Ru", "Ru", "Ru", "Ru", "Ru", "Ru", "Ru", "Ru"], "cell": [[5.4, 0.0, 0.0], [2.7, 4.676537, 0.0], [-1.35, 0.779423, 12.768]], "positions": [[0.0, 0.0, 0.0], [6.75, 3.897114, 2.128], [1.35, 2.338269, 0.0], [5.4, 1.558846, 2.128], [2.7, 0.0, 0.0], [4.05, 3.897114, 2.128], [4.05, 2.338269, 0.0], [2.7, 1.558846, 2.128], [2.7, 4.676537, 4.256], [1.35, 3.897114, 6.384], [1.35, 2.338269, 4.256], [0.0, 1.558846, 6.384], [5.4, 4.676537, 4.256], [4.05, 3.897114, 6.384], [4.05, 2.338269, 4.256], [2.7, 1.558846, 6.384], [2.7, 4.676537, 8.512], [1.35, 3.897114, 10.64], [1.35, 2.338269, 8.512], [-0.0, 1.558846, 10.64], [5.4, 4.676537, 8.512], [4.05, 3.897114, 10.64], [4.05, 2.338269, 8.512], [2.7, 1.558846, 10.64]]}, "relaxed_by_dft_angstrom": {"symbols": ["Ru", "Ru", "Ru", "Ru", "Ru", "Ru", "Ru", "Ru", "Li", "Ru", "Ru", "Ru", "Ru", "Ru", "Ru", "Ru", "Ru", "Ru", "Ru", "Ru", "Ru", "Ru", "Ru", "Ru"], "cell": [[5.4, 0.0, 0.0], [2.7, 4.676537, 0.0], [-1.35, 0.779423, 12.768]], "positions": [[0.008903, -0.00514, 0.031485], [6.776426, 3.917084, 2.152491], [1.327233, 2.351413, 0.046828], [5.395919, 1.525975, 2.152491], [2.693428, -0.028221, 0.04846], [4.022915, 3.912752, 2.14878], [4.071154, 2.358071, 0.04846], [2.700238, 1.558708, 2.188767], [2.700499, 4.676249, 4.281638], [1.361631, 3.907033, 6.391131], [1.34619, 2.340469, 4.247704], [-0.002774, 1.543814, 6.391131], [5.398258, 4.674232, 4.248685], [4.039225, 3.903335, 6.397633], [4.051125, 2.34093, 4.248685], [2.701816, 1.557797, 6.344802], [2.698555, 4.677372, 8.480655], [1.339923, 3.864273, 10.607234], [1.35409, 2.335907, 8.473207], [0.023403, 1.583994, 10.607234], [5.402345, 4.680542, 8.475851], [4.060084, 3.891292, 10.619389], [4.047705, 2.334235, 8.475851], [2.681708, 1.569407, 10.571408]]}}], "run_times": ["r²SCAN lattice constants in the DFT code (2 atoms): 54 s on 16 vCPUs (Intel Xeon).", "r²SCAN equation of state in the DFT code (2 atoms): 19 s on 16 vCPUs (AMD EPYC).", "vibrations with the learned potential PET-OMat (96 atoms): 56 s on 16 vCPUs (AMD EPYC).", "search for sites, and vibrations, with the learned potential PET-OMat (96 atoms): 84 s on 16 vCPUs (AMD EPYC).", "r²SCAN relaxation, 4 runs (24 to 96 atoms): 39 to 657 s each on 16 vCPUs (AMD EPYC, Intel Xeon).", "r²SCAN relaxation, 4 runs (24 atoms): 171 to 1,182 s each on 60 vCPUs (AMD EPYC, Intel Xeon).", "search for states of lower symmetry with the learned potential PET-OMat (24 atoms): 20 s on 16 vCPUs (AMD EPYC)."]}